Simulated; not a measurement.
{"formula": "Lu5In3", "space_group": "P6_3/mcm", "property": "orbital make-up of the electronic states", "method": {"name": "r²SCAN, with Löwdin's projections of the states", "program": "our DFT code", "known_error": "In our tests on 61 crystals, our DFT code and VASP agreed within 0.05 eV on a centre and 1 point on a share nine times in ten, but another choice of orbitals often changes a share by 10 to 60% of itself, and typically moves a centre by 0.1 eV, or by 0.3 for an early metal's d and 0.7 for a metal's p."}, "notes": ["Our DFT code projects the states on free atoms' orbitals, made orthogonal by Löwdin's method, and our own script averages over energy, so counts and shares are approximate.", "A shell's centre is the mean energy of the middle 80% of its filled states, over all its element's atoms, and its marks are the means around their 10% and 90% points. Its count includes its share of the bonds, so a formally empty shell has one too.", "Energies are from the Fermi level, and states are counted down to −12 eV, or −17 for Lu 5d, In 5s and In 5p. A shell may have gaps between its marks, so its centre is a mean and needn't be a level. Weight in a distant band can pull a mark far out, and the centre too.", "Densities of states are of both spins, and are converged to about 5%, except beside narrow peaks and in dips. Those at the Fermi level are averaged over about 0.1 eV, so beside a steep edge they take in its tail.", "The rest of the states lies in shells that aren't named, such as most elements' outer s, or in no orbital, as between the atoms. Most metals' empty p shells aren't projected on, so their neighbours' counts and shares take in part of that weight.", "The d shell of Lu is wide enough to take in part of the neighbours' states, so its weight in the filled states and at the Fermi level can be too high.", "r²SCAN puts Lu's filled 4f levels too high, so their centre is too shallow.", "These states are calculated without spin–orbit coupling, which would split In 5p and Lu 4f.", "The remaining notes are on the crystal's structure and ground state.", "A real form can lie above another if it is made at high pressure or temperature. DFT can also misrank two forms, as r²SCAN puts rutile above anatase, and hcp Co above bcc."], "values": {"filled_shells": {"Lu 5d": {"electrons_per_atom": 2.0, "centre_eV": -1.53, "lower_mark_eV": -5.2, "upper_mark_eV": -0.1}, "Lu 4f": {"electrons_per_atom": 14.0, "centre_eV": -5.13, "lower_mark_eV": -5.3, "upper_mark_eV": -4.9}, "In 5s": {"electrons_per_atom": 1.1, "centre_eV": -5.58, "lower_mark_eV": -7.1, "upper_mark_eV": -2.7}, "In 5p": {"electrons_per_atom": 2.6, "centre_eV": -1.64, "lower_mark_eV": -4.3, "upper_mark_eV": -0.3}}, "states_at_the_fermi_level_per_eV_per_atom": 1.02, "mean_states_per_eV_per_atom_in_ranges_from_the_fermi_level": {"−1.5 to 0 eV": 0.92, "−0.3 to 0 eV": 1.24, "0 to 0.3 eV": 0.66, "0 to 1.5 eV": 0.66}, "shares_at_the_fermi_level_percent": {"Lu 5d": 70, "In 5p": 25, "In 5s": 1, "the rest": 4}, "states_at_the_fermi_level_per_eV_per_atom_of_its_element": {"Lu 5d": 1.14, "Lu 4f": 0.003, "In 5s": 0.019, "In 5p": 0.69}}, "structure": {"cell": {"a": 8.821, "c": 6.372}, "sites": [["Lu", "4d", "1/3", "2/3", 0], ["Lu", "6g", 0.2369, 0, 0.25], ["In", "6g", 0.599, 0, 0.25]], "relaxed_in": "r²SCAN", "starting_structure": "a calculated one from the Materials Project"}, "ground_state": {"method": "r²SCAN", "program": "our DFT code", "energy_above_hull_meV_per_atom": 7, "magnetic_order": "none"}, "notes_on_the_results": {"notes": ["Within 1.5 eV of the Fermi level the density of states, per eV and atom and averaged over about 0.1 eV, is highest (1.28) at −0.15 eV. It stays above half of that from −0.97 to +0.13 eV. Within 1.5 eV of the Fermi level it is lowest (0.42) at +0.45 eV.", "The remaining notes are on the crystal's structure and ground state.", "Another structure of this formula, one built by analogy with a form of Ho₅In₃, in space group I4/mcm, lies 6 meV per atom below the crystal."]}, "run_times": {"this_property": ["Our DFT code, r²SCAN single point with density of states (16 atoms, 150 k-points, 891-point k-mesh for the density of states): 42 s on 16 vCPUs (AMD EPYC)."]}}